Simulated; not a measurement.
{"formula": "Kr", "space_group": "Fm-3m", "property": "Bader charges", "method": {"name": "r²SCAN+rVV10, with Bader's analysis of the density", "program": "our DFT code", "known_error": "In our tests on over 100 crystals, our DFT code's and VASP's mean charges of an element differed by 0.01 e in the median, and by about 0.3 e at most, in perchlorates, where our DFT code's match a calculation with all the electrons."}, "notes": ["A Bader charge is not an oxidation state: in a salt it's usually smaller, and in an alloy it also counts how the atoms share the space.", "Our own script averages the atoms' charges, and gives any maximum of the density on a bond between two like atoms of a non-metal or metalloid to those atoms.", "The remaining notes are on the crystal's structure and ground state.", "In a crystal of molecules, the gap in r²SCAN+rVV10 was typically 35 to 45% narrower than by G₀W₀ in our tests."], "values": {"mean_charges_e": {"Kr": 0.0}, "mean_basin_volumes_Å3": {"Kr": 42.1}}, "structure": {"cell": {"a": 5.577}, "sites": [["Kr", "4a", 0, 0, 0]], "relaxed_in": "r²SCAN+rVV10", "starting_structure": "a measured one from the Crystallography Open Database"}, "ground_state": {"method": "r²SCAN+rVV10", "program": "our DFT code", "energy_above_hull_meV_per_atom": 0, "magnetic_order": "none"}, "notes_on_the_results": {"notes": ["The basins leave out 3% of the cell, where the density is under 0.001 electrons per bohr³.", "The remaining notes are on the crystal's structure and ground state.", "Its volume ends 7% smaller than in the measured structure from which it began. The calculation leaves out thermal and zero-point expansion."]}, "run_times": {"this_property": ["Our DFT code, r²SCAN+rVV10 single point with Bader charges (1 atom, 1,024 k-points): 3 s on 4 vCPUs (AMD EPYC)."]}}